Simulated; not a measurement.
{"formula": "MoN", "space_group": "P-6m2", "property": "shifts of the vibrations at Γ with pressure", "method": {"name": "harmonic modes at Γ, from force constants by perturbation theory in r²SCAN, in cells with 2% less and more volume, with the shape and atoms relaxed", "program": "The DFT code, with our own scripts for the modes and their slopes", "known_error": "In our only test on a metal, Sb, the slope was nearly twice the measured one, while in 14 insulators without moments, half of 62 measured slopes, all under 10 cm⁻¹ per GPa, were met within 0.4."}, "notes": ["A Grüneisen parameter is −d ln ν/d ln V, and a slope is that times the frequency over the bulk modulus, both at zero pressure and 0 K.", "In our tests, two codes' Grüneisen parameters differed by up to 0.15 for lines above 170 cm⁻¹, and mostly by up to 0.4 for those from 90 to 150, and none under 90 was compared.", "The k-points can move a metal's low modes far: in our tests a denser mesh raised one by half in one metal, and made a large imaginary one real in another."], "caution": "Some of these results are doubtful; see the notes after them.", "values": {"highest_mode_slope_cm-1_per_GPa": 2.5, "highest_mode_gruneisen_parameter": 1.82, "least_gruneisen_parameter_of_modes_from_50_cm-1": 1.82, "modes": [{"frequency_cm-1": 496, "symmetry": "A2″", "allowed_in": "infrared", "gruneisen_parameter": 2.82, "slope_cm-1_per_GPa": 3.8, "kinetic_energy_and_motion": "N 87%"}, {"frequency_cm-1": 506, "symmetry": "E′", "allowed_in": "Raman and infrared", "gruneisen_parameter": 1.82, "slope_cm-1_per_GPa": 2.5, "kinetic_energy_and_motion": "N 87%"}], "bulk_modulus_GPa": 367, "percent_change_of_axes_for_1_percent_of_volume": {"a": 0.38, "c": 0.24}}, "measured": ["Measured on MoN (δ, hexagonal): bulk modulus 345 GPa.", "Measured on MoN (hexagonal delta, P63mc): bulk modulus 335 GPa (powder, synchrotron XRD in diamond-anvil cell)."], "structure": {"cell": {"a": 2.862, "c": 2.84}, "sites": [["Mo", "1a", 0, 0, 0], ["N", "1d", "1/3", "2/3", 0.5]], "relaxed_in": "r²SCAN", "starting_structure": "a calculated one from the Open Quantum Materials Database"}, "ground_state": {"method": "r²SCAN", "program": "dft", "energy_above_hull_meV_per_atom": 140, "magnetic_order": "none"}, "notes_on_the_results": {"notes": ["If it's really a metal, free electrons largely hide the infrared lines.", "A separate calculation of its harmonic spectrum, by frozen waves, found no imaginary mode at its own wavevectors.", "The remaining notes are on the crystal's structure and ground state.", "Another structure of this formula, a measured one (COD 1532798) in space group P6_3mc, lies 107 meV per atom below the crystal."]}, "run_times": {"this_property": ["r²SCAN relaxation in a fixed cell, 7 runs (2 atoms, 23×23×23 k-mesh, 1 step): 9 to 16 s each on 4 vCPUs (AMD EPYC), summing to 88 s.", "r²SCAN DFPT Γ-point phonons with their ground state, 3 runs (2 atoms, 23×23×23 k-mesh): 44 to 74 s each on 16 vCPUs (AMD EPYC), summing to 3.2 min.", "Together these used 57 vCPU-minutes."]}}